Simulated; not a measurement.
{"formula": "Sr4Hf3SnO12", "space_group": "P-1", "property": "lattice thermal conductivity", "of": {"temperature_K": 600}, "method": {"name": "the phonons' Boltzmann equation with three-phonon, four-phonon and isotope scattering, and wave-like tunnelling between branches, on forces from r²SCAN", "program": "The DFT code, phono3py 4.13 and FourPhonon 1.3, with our own scripts for the force constants", "known_error": "In our test of r²SCAN near 300 K on 7 crystals with such strongly damped phonons, it was typically a factor of 1.4 from the measured value, and mostly too low."}, "notes": ["The crystal is taken as perfectly ordered, and any mixing of its elements on one kind of site, as in a solid solution, would usually lower the conductivity, and greatly if their masses differ widely.", "The conductivity is a mean over directions, for the perfect lattice as it is at 0 K, whether or not that survives to this temperature.", "The force constants were fitted to the forces in 142 randomly displaced supercells, with Born charges found by perturbation theory with r²SCAN.", "The strongest bonds set the cubic forces' share, which says little of a loosely held atom.", "The carriers' medians are weighted by the heat that each mode carries, and that of the free path needn't be the product of the other two. These medians follow whichever modes still carry the heat, so more scattering can raise them.", "Branches are counted from the lowest at each wavevector.", "The phonons' mesh has 405 wavevectors, and a listed mode's share of the heat is that of all its equivalent wavevectors together. The modes nearest Γ also stand for the longer waves that the mesh misses, so their shares, and those of the lowest frequencies, depend on the mesh. The four-phonon rates are sampled at random, so the lifetime and share of a mode that is scattered mostly that way can be far off.", "Tunnelling between branches is in the conductivity, and is left out of the shares of the heat and of the medians.", "An element's sites are numbered in the order in which the structure lists them.", "Wavevectors q are in the reciprocal axes of the conventional cell.", "The values leave out spin–orbit coupling.", "The remaining notes are on the crystal's structure and ground state.", "The gap in r²SCAN is typically 20 to 30% too narrow, by our tests."], "caution": "Some of these results are doubtful; see the notes after them.", "structure": {"cell": {"a": 5.757, "b": 5.779, "c": 8.146, "alpha": 90.03, "beta": 90.02, "gamma": 90.03}, "sites": [["Sr", "2i", 0.0061, 0.5249, 0.2511], ["Sr", "2i", 0.4955, 0.0256, 0.2514], ["Hf", "1a", 0, 0, 0], ["Hf", "1b", 0, 0, 0.5], ["Hf", "1e", 0.5, 0.5, 0], ["Sn", "1h", 0.5, 0.5, 0.5], ["O", "2i", 0.0668, 0.0145, 0.7498], ["O", "2i", 0.215, 0.285, 0.035], ["O", "2i", 0.2227, 0.2787, 0.4638], ["O", "2i", 0.2792, 0.7775, 0.4647], ["O", "2i", 0.2851, 0.7848, 0.0346], ["O", "2i", 0.4323, 0.5134, 0.749]], "relaxed_in": "r²SCAN", "starting_structure": "a guess, made by putting other elements into another crystal's structure, and relaxing or resizing it with learned potentials"}, "values": {"conductivity_W_per_m_K": 2.4, "conductivity_by_axis_W_per_m_K": {"a": 2.5, "b": 2.4, "c": 2.4}, "isotopically_pure_conductivity_W_per_m_K": 2.4, "conductivity_in_100_nm_grains_W_per_m_K": 2.1, "conductivity_by_axis_within_one_100_nm_grain_W_per_m_K": {"a": 2.1, "b": 2.1, "c": 2.1}, "frequency_below_which_heat_is_carried_in_100_nm_grains_cm-1": {"50%": 73, "90%": 333}, "percent_of_heat_by_the_lowest_three_branches_in_100_nm_grains": 57, "lattice_thermal_diffusivity_mm2_per_s": 0.84, "isochoric_heat_capacity_MJ_per_m3_K": 2.88, "heat_carriers": {"median_free_path_nm": 11, "median_speed_km_per_s": 2.8, "median_lifetime_ps": 3.6, "percent_of_heat_capacity_that_carries_half_the_heat": 0.58}, "frequency_below_which_heat_is_carried_cm-1": {"50%": 64, "90%": 312}, "percent_of_heat_by_frequency_cm-1": {"0 to 50": 35, "50 to 100": 33, "100 to 150": 11, "150 to 200": 5, "200 to 250": 3, "250 to 300": 3, "300 to 350": 4, "350 to 400": 3, "over 400": 4}, "percent_of_heat_by_branch": {"1": 22, "2": 21, "3": 22, "4": 1, "5": 1, "6": 1, "7 to 60": 32}, "modes_that_carry_the_most_heat": [{"branch": 3, "at": "q = (0, 1/9, 0)", "equivalent_wavevectors": 2, "frequency_cm-1": 39, "speed_km_per_s": 5.9, "lifetime_ps": 13, "percent_of_heat": 3.4}, {"branch": 3, "at": "q = (1/9, 0, 0)", "equivalent_wavevectors": 2, "frequency_cm-1": 39, "speed_km_per_s": 5.9, "lifetime_ps": 13, "percent_of_heat": 3.4}, {"branch": 2, "at": "q = (0, 1/9, 0)", "equivalent_wavevectors": 2, "frequency_cm-1": 23, "speed_km_per_s": 3.5, "lifetime_ps": 26, "percent_of_heat": 2.4}, {"branch": 3, "at": "q = (0, 0, 1/5)", "equivalent_wavevectors": 2, "frequency_cm-1": 52, "speed_km_per_s": 6.1, "lifetime_ps": 6.3, "percent_of_heat": 2.4}, {"branch": 1, "at": "q = (1/9, 0, 0)", "equivalent_wavevectors": 2, "frequency_cm-1": 22, "speed_km_per_s": 3.4, "lifetime_ps": 28, "percent_of_heat": 2.3}, {"branch": 1, "at": "q = (0, 0, 1/5)", "equivalent_wavevectors": 2, "frequency_cm-1": 28, "speed_km_per_s": 3.3, "lifetime_ps": 19, "percent_of_heat": 2.1}, {"branch": 3, "at": "q = (0, 1/9, 1/5)", "equivalent_wavevectors": 2, "frequency_cm-1": 65, "speed_km_per_s": 6.0, "lifetime_ps": 6.5, "percent_of_heat": 1.8}, {"branch": 2, "at": "q = (0, 0, 1/5)", "equivalent_wavevectors": 2, "frequency_cm-1": 29, "speed_km_per_s": 3.3, "lifetime_ps": 15, "percent_of_heat": 1.7}], "heat_capacity_weighted_anharmonic_linewidth_percent_of_frequency": 5.9, "cubic_forces_at_classical_thermal_displacements_percent_of_harmonic": 20, "four_phonon_percent_of_heat_carrying_phonons_scattering": 16, "tunnelling_percent_of_conductivity": 31}, "ground_state": {"method": "r²SCAN", "program": "dft", "energy_above_hull_meV_per_atom": 0, "magnetic_order": "none"}, "notes_on_the_results": {"notes": ["The conductivity would be 15% higher without four-phonon scattering, and unchanged in the relaxation-time approximation.", "Our own correction for the longest sound waves, which phono3py's mesh samples poorly, gives 11% of the conductivity.", "The grains' walls are taken to scatter every phonon. The conductivity in grains includes 0.75 W/(m K) of tunnelling, which was calculated again with the walls' scattering added to the modes' widths. The values by axis within one grain include tunnelling.", "Tunnelling isn't calculated again for the mean values without four-phonon scattering and with one isotope of each element, but is held at 0.75 W/(m K).", "By the fitted force constants, the lowest optical mode at Γ is 90 cm⁻¹, with 43% of its kinetic energy on Hf (18% on Hf2 and 15% on Hf3), 38% on Sr (20% on Sr1 and 19% on Sr2) and 12% on O; and the lowest mode of the waves that double the cell, at q = (0, 0, 1/2), is 60 cm⁻¹, moving the atoms mostly along b, with 51% of its kinetic energy on Hf (27% on Hf3 and 24% on Hf1), 37% on Sr (21% on Sr2 and 17% on Sr1) and 12% on O. A mode can be low because its atoms are heavy, so these shares needn't show which atom is held most loosely.", "At 600 K its phonons are strongly damped. Heat then also shifts their frequencies, which is left out, and can change the value by a third or more.", "A separate calculation of its harmonic spectrum, by frozen waves, found no imaginary mode at its own wavevectors."]}, "run_times": {"this_property": ["Drawing of randomly displaced supercells: 4 s on 4 vCPUs (AMD EPYC).", "r²SCAN single point, 144 runs: from 6 s (60 atoms, 2×2×2 k-mesh) to 75 s (100 atoms, 6 k-points) on 16 vCPUs, summing to 37 min.", "r²SCAN single point, 2 runs (60 atoms, 4 k-points): 18 to 20 s each on 4 vCPUs (Intel Xeon).", "r²SCAN DFPT permittivity and Born charges with their ground state (20 atoms, 36 k-points, further k-points of its own for the field's response): 21 s on 16 vCPUs (AMD EPYC).", "phono3py and FourPhonon, phonon Boltzmann transport with three-phonon scattering and randomly sampled four-phonon processes, after a fit of force constants to given forces (20 atoms, 405 three-phonon q-points): 15 min on 16 vCPUs (AMD EPYC).", "Together these used 14 vCPU-hours."]}}